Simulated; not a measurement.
{"formula": "Cr3Ir", "space_group": "Pm-3n", "property": "relaxed structure and ground state", "method": {"name": "r²SCAN+D4", "program": "dft", "in_general": "The crystal is relaxed with density functional theory in a plane-wave PAW code, using r²SCAN+D4, with spin. That is r²SCAN, a meta-GGA functional, with the D4 correction for dispersion forces. DFT starts from a learned potential's guess (PET-MAD or PET-OMat) where that lies near the starting structure, and from the starting structure too where the guess goes far. A few collinear magnetic orders are tried wherever a moment survives, and the relaxation keeps the starting symmetry unless such an order lowers it. All this is at 0 K, for perfectly ordered crystals, without zero-point energy, spin–orbit coupling or a Hubbard U. D4 adds an attraction between pairs of atoms, whose strength goes by their elements, their numbers of neighbours and their estimated charges, and a term for triples. For many elements the pairs' strength can change abruptly with the number of neighbours, which put steps of up to 40 meV per atom in the energies of their measured crystals as we scaled the cells. Such steps turned up with Be, Na, Mg, K, Ca, Cr, Mn, Fe, Co, Ni, Rb, Sr, Tc, Ru, Pd, In, Sn, Cs, Ba, Eu, Re, Os, Tl and Pb, though seldom with some of them. Smaller ones, of up to about 7 meV per atom, also turned up with some of the other elements, most often Mo and W.", "caveats": ["In our tests, without D4, r²SCAN made most magnetic metals' net moments too large, a few by over half. A weak moment can be several times too large, and even a large one may not be real.", "r²SCAN puts the magnetic metals Cr, Fe and Co too low in energy beside many of their compounds, so one that has been made can seem unstable, most of all where that element is among its competing phases. In our tests, the formation energies of CoSb, Co₂P, Zr₂Co, HfCo₂, FeGe, FeSi and Cr₃Si lay about 0.1 to 0.2 eV per atom above measured ones, but those of Pt's alloys with Cr or Fe (CrPt₃, FePt, FePt₃ and Fe₃Pt) lay about as far below."]}, "notes": ["r²SCAN puts the magnetic metals Cr, Fe and Co too low in energy beside many of their compounds, so one that has been made can seem unstable, most of all where that element is among its competing phases. In our tests, the formation energies of CoSb, Co₂P, Zr₂Co, HfCo₂, FeGe, FeSi and Cr₃Si lay about 0.1 to 0.2 eV per atom above measured ones, but those of Pt's alloys with Cr or Fe (CrPt₃, FePt, FePt₃ and Fe₃Pt) lay about as far below.", "In our tests, without D4, r²SCAN made most magnetic metals' net moments too large, a few by over half. A weak moment can be several times too large, and even a large one may not be real.", "The dispersion term of r²SCAN+D4 can change abruptly with an atom's number of neighbours. As we scaled measured crystals' cells, this put steps of up to 41 meV per atom in the energies of some with Cr. We didn't check this crystal or its elements' references for such a step. One could make its cell and energy wrong."], "structure": {"cell": {"a": 4.697}, "sites": [["Cr", "6c", 0.25, 0, 0.5], ["Ir", "2a", 0, 0, 0]], "relaxed_in": "r²SCAN+D4", "starting_structure": "a measured one from the Crystallography Open Database", "before_relaxation": {"space_group": "Pm-3n", "cell": {"a": 4.685}, "sites": [["Cr", "6c", 0.25, 0, 0.5], ["Ir", "2a", 0, 0, 0]]}}, "values": {"volume_Å3_per_atom": 12.96, "density_g_per_cm3": 11.16, "formation_energy_eV_per_atom": -0.043, "band_gap_eV": 0.0, "magnetic_order": "antiferromagnetic", "net_spin_moment_μB_per_formula_unit": 0.0, "largest_atomic_spin_moment_μB": 1.97}, "measured": ["Measured at an unlisted temperature: a = 4.685 Å (Flükiger et al., Journal of Physics and Chemistry of Solids 32, 459, 1971; COD 1524369). The relaxed volume is 0.8% larger."], "notes_on_the_results": {"notes": ["Relaxed Cr₃Ir: space group Pm-3n, 8 atoms in the primitive cell, 12.96 Å³ per atom, 11.16 g/cm³", "Neighbours: Cr has 10 Cr (2 at 2.35 and 8 at 2.88 Å) and 4 Ir at 2.63 Å. Ir has 12 Cr at 2.63 Å [icosahedron].", "Formation energy: −0.043 eV per atom, from antiferromagnetic bcc Cr (space group Im-3m) and fcc Ir (space group Fm-3m).", "Magnetism: antiferromagnetic, with no net moment. Spins are opposed in all of the Cr–Cr pairs at 2.35 Å and in half at 2.88 Å. The spins form alternating (111) layers, 1.4 Å apart. The moments within atomic spheres, whose radii are about 0.4 of each atom's shortest bond and so grow with it, are Cr ±1.97 μB.", "This is the lowest state found from 24 collinear starts. On one structure close to the final one, rougher runs with fewer k-points give the states these energies in meV per Cr, by the share of Cr–Cr pairs that are opposed: this order (all at 2.35 Å and half at 2.88 Å), −239; 2/3 at 2.35 Å and 2/3 at 2.88 Å, −138; half at 2.35 Å and half at 2.88 Å, −123; 1/3 at 2.35 Å and 1/3 at 2.88 Å, −82; parallel (0.9 μB on Cr), 0. With each relaxed and with the full k-points, this state lies 218 meV per Cr below parallel spins. The list leaves out further states, from −46 up.", "This order strains the crystal by up to 1.1%, which is averaged out in the structure above.", "Band gap (r²SCAN+D4): none, so it is a metal. The density of states at the Fermi level, averaged over about 0.1 eV, is 0.89 per eV per atom."]}, "run_times": {"this_calculation": ["r²SCAN+D4 single point, 27 runs: from 6 s (8 atoms, 500 k-points, spin-polarised, light settings) to 96 s (16 atoms, 250 k-points, spin-polarised, light settings) on 4 vCPUs, summing to 11 min.", "r²SCAN+D4 single point, 9 runs (16 atoms, spin-polarised): from 5 s (5×5×5 k-mesh, light settings) to 14 s (432 k-points) on 16 vCPUs, summing to 1.7 min.", "r²SCAN+D4 relaxation, 8 runs (spin-polarised): from 6 s (8 atoms, 864 k-points, 6 steps) to 24 s (16 atoms, 6×6×6 k-mesh, 7 steps) on 16 vCPUs (AMD EPYC), summing to 98 s.", "r²SCAN+D4 single point with band energies (8 atoms, 864 k-points, bands at 213 k-points, spin-polarised): 19 s on 16 vCPUs (AMD EPYC).", "Together these used 1.7 vCPU-hours."]}}